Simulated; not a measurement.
{"formula": "Ti4FeIr3", "space_group": "I4/mmm", "property": "Bader charges", "method": {"name": "r²SCAN, with Bader's analysis of the density", "program": "our DFT code", "known_error": "In our tests on over 100 crystals, our DFT code's and VASP's mean charges of an element differed by 0.01 e in the median, and by about 0.3 e at most, in perchlorates, where our DFT code's match a calculation with all the electrons."}, "notes": ["Sites are numbered by element in the order of the structure's list, and are given only where an element's atoms differ by 0.05 e or more.", "A Bader charge is not an oxidation state: in a salt it's usually smaller, and in an alloy it also counts how the atoms share the space.", "Our own script averages the atoms' charges, and gives any maximum of the density on a bond between two like atoms of a non-metal or metalloid to those atoms.", "Electrons between the atoms, as in an electride, count as an atom's unless the density has a maximum there.", "The values leave out spin–orbit coupling.", "The remaining notes are on the crystal's structure and ground state.", "r²SCAN puts the magnetic metals Cr, Fe and Co too low in energy beside many of their compounds, so one that has been made can seem unstable, most of all where that element is among its competing phases.", "r²SCAN can give a metal moments that are too large, or that the real one lacks, and can choose the wrong order."], "caution": "The crystal's structure or ground state is in some doubt; see the notes after the results.", "values": {"mean_charges_e": {"Ti": 1.48, "Fe": -0.48, "Ir": -1.82}, "charges_of_unlike_sites_e": {"Ir1": -2.2, "Ir2": -1.63}, "mean_basin_volumes_Å3": {"Ti": 9.1, "Fe": 14.3, "Ir": 22.0}}, "structure": {"cell": {"a": 4.352, "c": 12.334}, "sites": [["Ti", "8g", 0, 0.5, 0.1218], ["Fe", "2a", 0, 0, 0], ["Ir", "2b", 0, 0, 0.5], ["Ir", "4e", 0, 0, 0.2491]], "relaxed_in": "r²SCAN", "starting_structure": "a calculated one from the Alexandria database"}, "ground_state": {"method": "r²SCAN", "program": "our DFT code", "energy_above_hull_meV_per_atom": 22, "magnetic_order": "antiferromagnetic", "kind_of_order_is_decided_in_this_method": false}, "notes_on_the_results": {"notes": ["The remaining notes are on the crystal's structure and ground state.", "The magnetic order is undecided, since the lowest states are too close to rank with confidence.", "In its magnetic order, a distortion strains the crystal by up to 1.7%, which is averaged out in the structure that is given."]}, "run_times": {"this_property": ["Our DFT code, r²SCAN single point with Bader charges (32 atoms, 256 k-points, spin-polarised): 4.2 min on 16 vCPUs (AMD EPYC)."]}}